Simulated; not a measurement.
{"formula": "Au2O3", "space_group": "Fdd2", "property": "point defect", "of": {"defect": "Au vacancy"}, "method": {"name": "HSE06 supercell at one k-point, with the atoms held where r²SCAN left them after a search in PBEsol, and corrected for its size", "program": "VASP 6.6.1, with our DFT code for the band gap and the permittivities, and pydefect 0.10.1 for the correction", "known_error": "This sort of defect wasn't checked systematically, but donors' levels deeper than 0.1 eV were 0.3 eV from measured ones on average, and anion vacancies' 0.5 eV."}, "notes": ["Charges from +3 to −3 were calculated, in a supercell of 80 atoms whose images lie 10.5 Å apart. There, at one mean-value k-point, away from Γ, VASP relaxed 55 defect structures with PBEsol, and then, with r²SCAN, the best at each charge that the defect held. A relaxation stops, often at its first step in the second functional, once it is predicted to gain under 4 meV more in the first or 8 meV in the second, and that gain is counted. One that runs out of steps may have up to 50 meV left. The size correction (after Kumagai and Oba) uses a static permittivity of 6.1 to 11.2 by axis.", "At a charge of −1 or above, the vacancy's holes can bond the anions around it in many ways. So further starting structures brought those anions together, or moved one towards the empty site. The most promising new structures, if any, were also relaxed in r²SCAN, and count where it finds them clearly lower. A still lower one isn't ruled out.", "Each charge's spin was chosen at a k-point that splits degenerate levels, and in PBEsol unless another came close there, so a higher one may be the true one. Only the nearest neighbours are listed, so longer bonds may be left out.", "The remaining notes are on the crystal's structure and ground state.", "In our tests on compounds of Rh, Ir, Pd, Pt or Au with oxygen or a halogen, the gap in r²SCAN was typically 30 to 50% narrower than HSE06's, which may itself be too wide."], "caution": "Some of these results are doubtful; see the notes after them.", "values": {"host_band_gap_eV": 2.52, "stable_charges": [1, 0, -1, -2], "further_charges_may_be_stable": true, "transition_levels": [{"charges": "+1/0", "above_valence_band_eV": 0.8, "below_conduction_band_eV": 1.71}, {"charges": "0/-1", "above_valence_band_eV": 1.34, "below_conduction_band_eV": 1.17}, {"charges": "-1/-2", "above_valence_band_eV": 1.95, "below_conduction_band_eV": 0.56}]}, "structure": {"cell": {"a": 10.539, "b": 12.871, "c": 3.907}, "sites": [["Au", "16b", 0.1168, 0.2045, 0], ["O", "8a", 0, 0, 0.0648], ["O", "16b", 0.0188, 0.3321, 0.1348]], "relaxed_in": "r²SCAN", "starting_structure": "a measured one from the Crystallography Open Database"}, "ground_state": {"method": "r²SCAN", "program": "our DFT code", "energy_above_hull_meV_per_atom": 0, "magnetic_order": "none"}, "notes_on_the_results": {"notes": ["VASP then ran HSE06 on six of the defect's structures and on the perfect cell, with the atoms held. Those are the states that were stable in r²SCAN or might become so, and the hybrid hasn't tested any other charge. The valence-band top is the perfect cell's highest level, moved by r²SCAN's step from its k-point to the true top, and the gap of 2.5 eV is HSE06's by our DFT code. These values leave out spin–orbit coupling, which narrows the ground state's gap by 0.02 eV.", "As the Fermi level rises through the gap, the defect's charge goes from +1 to 0, then −1, then −2. (+1/0) lies 0.80 eV above the valence-band top and 1.71 eV below the conduction-band bottom. (0/−1) lies 1.34 eV above the valence-band top and 1.17 eV below the conduction-band bottom. (−1/−2) lies 1.95 eV above the valence-band top and 0.56 eV below the conduction-band bottom.", "Counting from the valence-band top, the study from r²SCAN's energies, in the same gap, has (+1/0) at 0.94 eV; (0/−1) at 1.47 eV; (−1/−2) at 1.90 eV.", "At a charge of −2, with one unpaired electron and 82% of the atoms' spin on one O, its 4 nearest O (at first 1.96 to 2.07 Å away) move by up to 0.2 Å outwards. At a charge of −1, its 4 nearest O (at first 1.96 to 2.07 Å away) move by up to 0.2 Å outwards and 0.4 Å inwards, and two O have formed a bond of 1.47 Å. At a charge of 0, with one unpaired electron and 68% of the atoms' spin on one O, one O atom nearby moves 1.1 Å towards the site, and then has 1 O at 1.41 Å, while one other O atom moves 0.6 Å towards the site. At a charge of +1, with two unpaired electrons and 67% of the atoms' spin on two O, one O atom nearby moves 1.1 Å towards the site, and then has 1 O at 1.39 Å, while 2 other O atoms move 0.6 Å towards the site.", "At a charge of −2, HSE06 leaves a force of 0.9 eV/Å, net of any in the perfect cell, on an atom, so that state might gain up to some tenths of an eV by relaxing.", "The closed shell at a charge of −3 didn't come out stable, but may be, since in r²SCAN the size correction and the valence-band top's move to HSE06's come to over two thirds of its level's height.", "In r²SCAN another spin lay about as low at a charge of −1. The hybrid wasn't run with that spin, so such a charge may be more stable than it seems here.", "HSE06 often makes so wide a gap too narrow, by a few tenths of an eV or, in the widest, by over 2 eV, so levels may lie further from one edge or both than is given, and one just inside the true gap may be missed."]}, "run_times": {"this_property": ["Our DFT code, r²SCAN single point (10 atoms, 81 k-points): 7 s on 4 vCPUs (AMD EPYC).", "Our DFT code, HSE06 single point with band energies (10 atoms, 162 k-points, bands at 3 k-points): 98 s on 16 vCPUs (AMD EPYC).", "Our DFT code, r²SCAN single point with band energies (10 atoms, 192 k-points, bands at 4 k-points): 13 s on 4 vCPUs (AMD EPYC).", "Our DFT code, r²SCAN DFPT Γ-point phonons, permittivity and Born charges with their ground state (10 atoms, 160 k-points, further k-points of its own for the field's response): 37 s on 16 vCPUs (AMD EPYC).", "pydefect, finite-size charge corrections, 75 runs: 2 to 5 s each on 4 vCPUs, summing to 2.8 min.", "Its runs, timed or not, include those on the perfect crystal, and the semilocal search for the defect's structures."]}}